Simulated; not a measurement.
{"formula": "K2FeCl5·H2O", "space_group": "Pnma", "property": "magnetic ground state among collinear orders", "method": {"name": "r²SCAN+U (U = 2.5 eV on Fe)", "program": "dft", "known_error": "On oxides and halides with a U in our tests, it told rightly whether a magnet has a net moment or is an antiferromagnet in 158 of 184, missed measured ordered moments by 0.3 μB on average, and gave an order to 10 of 11 that really have none. Its competing phases and elements may have used one too. Put on one zero, their energies agreed within 0.13 meV per atom in nine of ten, but about one magnetic run in fifty ended in another state."}, "notes": ["The moments are spins alone, and a site's is that within a sphere whose radius is about 0.4 of its atom's shortest bond.", "A label such as Cl1 counts that element's sites, in the structure's order.", "In our tests on five chlorides and bromides, the gap in r²SCAN with a U was up to 1.5 eV too narrow."], "caution": "Some of these results are doubtful; see the notes after them.", "structure": {"cell": {"a": 13.613, "b": 9.428, "c": 7.325}, "sites": [["K", "8d", 0.1497, 0.0022, 0.1304], ["Fe", "4c", 0.3906, 0.25, 0.1947], ["O", "4c", 0.0167, 0.25, 0.4608], ["H", "8d", 0.0371, 0.1664, 0.5301], ["Cl", "4c", 0.2495, 0.25, 0.3797], ["Cl", "4c", 0.2923, 0.25, 0.9232], ["Cl", "4c", 0.4924, 0.25, 0.4654], ["Cl", "8d", 0.1008, 0.4973, 0.6912]], "relaxed_in": "r²SCAN+U (U = 2.5 eV on Fe)", "starting_structure": "a measured one from the Crystallography Open Database"}, "values": {"magnetic_order": "antiferromagnetic", "kind_of_order_is_decided_in_this_method": true, "net_moment_μB_per_formula_unit": 0.0, "site_moments_μB": {"Fe": [3.94, -3.94], "Cl1": [0.11, -0.11], "Cl2": [0.11, -0.11], "Cl3": [0.1, -0.1], "Cl4": [0.08, -0.08]}, "list_of_orders": [{"order": "the ground state's order (spins opposed in all of the Fe–Fe pairs at 6.26 Å, none at 6.85 Å and none at 7.33 Å)", "energy_meV_per_magnetic_atom": -8.1}, {"order": "spins opposed in all of the Fe–Fe pairs at 6.26 Å, all at 6.85 Å and none at 7.33 Å", "energy_meV_per_magnetic_atom": -7.3}, {"order": "spins opposed in all of the Fe–Fe pairs at 6.26 Å, half at 6.85 Å and all at 7.33 Å", "energy_meV_per_magnetic_atom": -6.0}, {"order": "spins opposed in half of the Fe–Fe pairs at 6.26 Å, all at 6.85 Å and all at 7.33 Å", "energy_meV_per_magnetic_atom": -5.7}, {"order": "parallel spins", "energy_meV_per_magnetic_atom": 0}]}, "measured": ["The measured magnetic order is antiferromagnetic, by neutron scattering (quoted by Ackermann et al., arXiv:1408.3997, 2014).", "A real order can be non-collinear, or repeat over a longer distance than any of the few arrangements that are calculated."], "ground_state": {"method": "r²SCAN+U", "program": "dft", "energy_above_hull_meV_per_atom": 0}, "notes_on_the_results": {"notes": ["By their coarse meshes of k-points, the list's energies can be several meV off.", "Spins are opposed in all of the Fe–Fe pairs at 6.26 Å and in none at 6.85 Å. The spins form alternating (010) layers, 4.7 Å apart. With its spins parallel, the net moment is 5.00 μB per formula unit, which counts the spin outside the spheres too.", "This is the lowest state found from 13 collinear starts. The list's distances and energies, per Fe, are from rougher runs with fewer k-points, on the structure relaxed from parallel spins. With the full k-points, and relaxed only where that promised a gain, this state lies 8.1 meV per Fe below parallel spins. Relaxing this order promised next to no gain, so its structure is the one to which the parallel start relaxed. The list leaves out further states, from −5.3 up."]}}